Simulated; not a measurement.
{"material": "HfO2 with Sr on 6.25% of the cation sites and Ta on 12.5% of the cation sites, stress-free", "wanted": "its permittivity, stiffness and piezoelectric constants", "series": ["Fluorite oxides with 2 Sr on cation sites and 4 Ta on cation sites, in a cell of 32 formula units, stress-free: the host changes", "HfO2 with 2 X on cation sites and 4 Ta on cation sites, in a cell of 32 formula units, stress-free: the element X changes", "HfO2 with n Sr on cation sites and 2n Ta on cation sites, in a cell of 32 formula units, stress-free: the number n changes"], "method": "Plane-wave PAW DFT in our DFT code, at 0 K, in a neutral periodic cell of 32 formula units, Hf26Ta4Sr2O64, with a smooth cutoff centred at 570 eV (510 in HSE06). Structures were searched with the learned potential PET-MAD, and relaxed on the forces of r²SCAN+rVV10. The cations are in one fixed quasi-random arrangement. The search for the tetragonal phase leans against forms in which Hf and Zr lose their eighth bond, so such a form can lie lower. The cell's edges are relaxed and its angles held, but for the monoclinic one. Values in r²SCAN, PBEsol, LDA and HSE06 are each relaxed again in that functional, on its own lattice. Gaps are between the last filled and the first empty level on four k-points that include Γ, after a search for lower electronic states. Optical permittivities and Born charges are by perturbation theory, on k-points that our DFT code refines. The ions' harmonic response, the stiffness and the Berry phases are by finite differences on the k-point (¼, ¼, ¼), and in HSE06 on those four points.", "definitions": "Permittivities are relative and at fixed strain, stiffnesses are at fixed field, and piezoelectric constants are the proper ones. All are those of one domain, with no part from moving walls, hopping defects or a change of phase. Axes 1, 2 and 3 are x, y and z, which lie along or near each cell's a, b and c. In the polar phase a is the long axis, and c points along the polarisation as counted from the fluorite structure. The tetragonal phase has a cell like the fluorite's, and its fourfold axis is that of its largest shift, which is usually a. d33f is along c, with the plane across it clamped. A mean is a third of the trace. The effective polar frequency is that at which one vibration with all the Born charges' strength would give the ions' part of the permittivity. The shifts are means along axis 3, for a field or a strain along it, and linearity is tested only there. Coordinations are Hoppe's effective ones.", "known_errors": ["Mean errors of r²SCAN+rVV10 against measurements at room temperature, with marks that were set beforehand: monoclinic and polar fluorites' static permittivity, 17% on 4 values (mark 25%); bulk yttria-stabilised zirconia's static permittivity, 21% on 4 values (mark 20%) and 44% on 1 change with doping, which misses; doped tetragonal and cubic films' static permittivity, 41% on 6 values (mark 25%), which misses; yttria-stabilised zirconia's optical permittivity, 9% on 1 value (mark 10%).", "For HfO2 and its alloys alone, the sizes were off by these amounts: static permittivity −31 to +145% (8 values).", "For ZrO2 and its alloys alone, the sizes were off by these amounts: static permittivity −11 to +27% (6 values); optical permittivity +9% (1 value).", "Laboratories differ by up to about half on these permittivities. Stiffnesses, piezoelectric constants, strained films and uncompensated vacancies weren't checked against measurements.", "Against denser k-meshes, in one or two doped cells, the semilocal permittivities, stiffnesses and e33 moved by 0.2% at most, and the shears' e by under 2%, but the one k-point splits tetragonal HfO2's two equal principal values by up to 6%.", "In 16 polar cells VASP, along our DFT code's patterns of shifts, differed on average by 2.9% in the ions' part of ε33, 3.7% in e33 and 0.6% in C33.", "In 3 doped hafnias, the standard deviation between two or three quasi-random arrangements was 0 to 2% in the monoclinic phase's mean static permittivity, 1 to 5% in the polar one's, 18 to 39% in the tetragonal one's and 7 to 43% in e33.", "In 5 doped zirconias, the standard deviation between two or three quasi-random arrangements was 0 to 1% in the monoclinic phase's mean static permittivity, 1 to 10% in the polar one's, 2 to 7% in the tetragonal one's and 3 to 32% in e33."], "doubts": ["Some of these results are doubtful; see the notes after them."], "phases": {"polar orthorhombic (Pca2₁)": {"mean_static_permittivity": {"r²SCAN+rVV10": 23.9, "r²SCAN": 25.2, "PBEsol": 25.3, "LDA": 23.6, "HSE06": 24.4}, "static_permittivity_11_22_33": {"r²SCAN+rVV10": [20.3, 27.3, 24.1], "r²SCAN": [20.8, 29.0, 25.6], "PBEsol": [21.6, 29.3, 25.1], "LDA": [20.5, 27.1, 23.3], "HSE06": [20.1, 28.0, 25.3]}, "mean_optical_permittivity": {"r²SCAN+rVV10": 4.79, "r²SCAN": 4.76, "PBEsol": 5.21, "LDA": 5.23, "HSE06": 4.45}, "e33_C_per_m2": {"r²SCAN+rVV10": -1.18, "r²SCAN": -1.2, "PBEsol": -1.09, "LDA": -1.15, "HSE06": -1.29}, "e31_C_per_m2": {"r²SCAN+rVV10": -2.04, "r²SCAN": -2.58, "PBEsol": -1.95, "LDA": -1.5, "HSE06": -2.74}, "e32_C_per_m2": {"r²SCAN+rVV10": -1.64, "r²SCAN": -1.73, "PBEsol": -1.56, "LDA": -1.48, "HSE06": -1.72}, "e15_C_per_m2": {"r²SCAN+rVV10": -0.18, "r²SCAN": -0.29, "PBEsol": -0.17, "LDA": -0.06, "HSE06": -0.35}, "e24_C_per_m2": {"r²SCAN+rVV10": 0.79, "r²SCAN": 0.77, "PBEsol": 0.84, "LDA": 0.87, "HSE06": 0.63}, "d33_pm_per_V": {"r²SCAN+rVV10": -0.9, "r²SCAN": -0.6, "PBEsol": -0.8, "LDA": -1.3, "HSE06": -1.0}, "d31_pm_per_V": {"r²SCAN+rVV10": -4.7, "r²SCAN": -7.5, "PBEsol": -4.7, "LDA": -2.5, "HSE06": -8.6}, "d32_pm_per_V": {"r²SCAN+rVV10": -2.3, "r²SCAN": -2.0, "PBEsol": -2.3, "LDA": -2.4, "HSE06": -1.6}, "d15_pm_per_V": {"r²SCAN+rVV10": -2.2, "r²SCAN": -4.1, "PBEsol": -2.2, "LDA": -0.7, "HSE06": -5.1}, "d24_pm_per_V": {"r²SCAN+rVV10": 9.1, "r²SCAN": 9.1, "PBEsol": 10.5, "LDA": 10.2, "HSE06": 7.4}, "d33f_pm_per_V": {"r²SCAN+rVV10": -2.97, "r²SCAN": -3.08, "PBEsol": -2.88, "LDA": -2.89, "HSE06": -3.29}, "C11_C22_C33_GPa": {"r²SCAN+rVV10": [344, 387, 395], "r²SCAN": [303, 382, 390], "PBEsol": [332, 371, 378], "LDA": [380, 392, 398], "HSE06": [286, 387, 391]}, "C23_C13_C12_GPa": {"r²SCAN+rVV10": [133, 111, 136], "r²SCAN": [129, 93, 119], "PBEsol": [130, 110, 133], "LDA": [140, 131, 156], "HSE06": [127, 83, 113]}, "C44_C55_C66_GPa": {"r²SCAN+rVV10": [88, 81, 120], "r²SCAN": [85, 72, 113], "PBEsol": [81, 76, 113], "LDA": [86, 86, 123], "HSE06": [87, 68, 112]}, "Hill_bulk_and_shear_moduli_GPa": {"r²SCAN+rVV10": [209, 105], "r²SCAN": [193, 100], "PBEsol": [203, 99], "LDA": [225, 107], "HSE06": [187, 100]}, "gap_eV": {"r²SCAN+rVV10": 4.07, "r²SCAN": 4.11, "PBEsol": 3.6, "LDA": 3.56, "HSE06": 5.29}, "lattice_constants_A": {"r²SCAN+rVV10": [5.247, 5.032, 5.088], "r²SCAN": [5.269, 5.044, 5.103], "PBEsol": [5.243, 5.032, 5.086], "LDA": [5.192, 4.991, 5.042], "HSE06": [5.267, 5.046, 5.103]}, "what_explains_them_in_r²SCAN+rVV10": {"volume_per_cation_site_A3": 33.58, "density_g_per_cm3": 10.142, "by_element": {"Ta": {"coordination": 6.4, "bond_A": 2.04, "bader_charge_e": 3.03, "mean_born_charge_e": 6.18, "shift_against_O_pm_per_MV_per_cm": 0.76, "shift_against_O_pm_per_percent_of_strain": -0.97}, "Hf": {"coordination": 6.6, "bond_A": 2.129, "bader_charge_e": 2.73, "mean_born_charge_e": 5.24, "shift_against_O_pm_per_MV_per_cm": 0.81, "shift_against_O_pm_per_percent_of_strain": -0.9}, "Sr": {"coordination": 6.9, "bond_A": 2.386, "bader_charge_e": 1.59, "mean_born_charge_e": 2.64, "shift_against_O_pm_per_MV_per_cm": 0.76, "shift_against_O_pm_per_percent_of_strain": -1.08}, "O": {"coordination": 3.2, "bond_A": 2.12, "bader_charge_e": -1.35, "mean_born_charge_e": -2.6}}, "largest_shear_stress_that_the_held_shape_leaves_GPa": 0.5, "anions'_mean_polar_shift_A": 0.261, "effective_polar_frequency_per_cm": 288, "ions'_part_of_the_permittivity_33": {"linear": 19.4, "between fields of ±1 MV/cm": 19.4}, "with_the_ions_clamped": {"e33_C_per_m2": 0.59, "C33_GPa": 452}, "ions'_part_of_e33_C_per_m2": {"linear": -1.77, "between strains of ±0.5%": -1.77}}}, "tetragonal (P4₂/nmc)": {"mean_static_permittivity": {"r²SCAN+rVV10": 27.3, "r²SCAN": 29.0, "PBEsol": 29.3, "HSE06": 28.4}, "static_permittivity's_principal_values": {"r²SCAN+rVV10": [24.5, 27.2, 30.2], "r²SCAN": [25.2, 29.7, 32.0], "PBEsol": [26.2, 28.8, 32.8], "HSE06": [24.0, 29.6, 31.5]}, "mean_optical_permittivity": {"r²SCAN+rVV10": 4.84, "r²SCAN": 4.81, "PBEsol": 5.26, "HSE06": 4.5}, "Hill_bulk_and_shear_moduli_GPa": {"r²SCAN+rVV10": [231, 82]}, "gap_eV": {"r²SCAN+rVV10": 3.92, "r²SCAN": 3.93, "PBEsol": 3.46, "HSE06": 5.12}, "lattice_constants_A": {"r²SCAN+rVV10": [5.134, 5.087, 5.112], "r²SCAN": [5.155, 5.098, 5.124], "PBEsol": [5.131, 5.085, 5.11], "HSE06": [5.16, 5.095, 5.121]}, "share_of_Hf_and_Zr_with_eight_bonds_of_those_that_vacancies_allow": {"r²SCAN+rVV10": 0.38, "r²SCAN": 0.38, "PBEsol": 0.38, "HSE06": 0.35}, "no_value": {"LDA": "It distorted past our own limits for counting it as that phase. It ended 0.42 Å rms from the pure tetragonal phase, with 5 atoms over 0.7 Å from its sites, and 17% of the way to the antipolar phase."}, "what_explains_them_in_r²SCAN+rVV10": {"volume_per_cation_site_A3": 33.38, "density_g_per_cm3": 10.204, "by_element": {"Ta": {"coordination": 6.1, "bond_A": 2.013, "bader_charge_e": 3.03, "mean_born_charge_e": 6.23, "shift_against_O_pm_per_MV_per_cm": 0.74}, "Hf": {"coordination": 6.8, "bond_A": 2.139, "bader_charge_e": 2.74, "mean_born_charge_e": 5.28, "shift_against_O_pm_per_MV_per_cm": 0.89}, "Sr": {"coordination": 7.8, "bond_A": 2.44, "bader_charge_e": 1.59, "mean_born_charge_e": 2.59, "shift_against_O_pm_per_MV_per_cm": 0.68}, "O": {"coordination": 3.3, "bond_A": 2.127, "bader_charge_e": -1.35, "mean_born_charge_e": -2.61}}, "largest_shear_stress_that_the_held_shape_leaves_GPa": 0.9, "anions'_mean_tetragonal_shift_along_a_b_c_A": [0.21, 0.11, 0.05], "effective_polar_frequency_per_cm": 267, "ions'_part_of_the_permittivity_33": {"linear": 22.5, "between fields of ±1 MV/cm": 22.5}}}, "monoclinic (P2₁/c)": {"mean_static_permittivity": {"r²SCAN+rVV10": 18.7, "r²SCAN": 19.3, "PBEsol": 19.6, "LDA": 18.6, "HSE06": 18.8}, "static_permittivity's_principal_values": {"r²SCAN+rVV10": [15.0, 19.9, 21.2], "r²SCAN": [15.4, 20.6, 22.0], "PBEsol": [15.7, 20.7, 22.5], "LDA": [14.9, 19.6, 21.3], "HSE06": [15.1, 20.0, 21.3]}, "mean_optical_permittivity": {"r²SCAN+rVV10": 4.65, "r²SCAN": 4.61, "PBEsol": 5.03, "LDA": 5.07, "HSE06": 4.31}, "Hill_bulk_and_shear_moduli_GPa": {"r²SCAN+rVV10": [176, 97]}, "gap_eV": {"r²SCAN+rVV10": 4.02, "r²SCAN": 4.03, "PBEsol": 3.53, "LDA": 3.5, "HSE06": 5.19}, "lattice_constants_A": {"r²SCAN+rVV10": [5.262, 5.113, 5.198], "r²SCAN": [5.302, 5.138, 5.198], "PBEsol": [5.275, 5.12, 5.192], "LDA": [5.215, 5.071, 5.156], "HSE06": [5.314, 5.151, 5.188]}, "what_explains_them_in_r²SCAN+rVV10": {"angles_deg": [90.0, 90.0, 99.0], "volume_per_cation_site_A3": 34.54, "density_g_per_cm3": 9.861, "by_element": {"Ta": {"coordination": 6.4, "bond_A": 2.034, "bader_charge_e": 3.02, "mean_born_charge_e": 6.09, "shift_against_O_pm_per_MV_per_cm": 0.54}, "Hf": {"coordination": 6.7, "bond_A": 2.126, "bader_charge_e": 2.72, "mean_born_charge_e": 5.18, "shift_against_O_pm_per_MV_per_cm": 0.55}, "Sr": {"coordination": 6.8, "bond_A": 2.373, "bader_charge_e": 1.58, "mean_born_charge_e": 2.62, "shift_against_O_pm_per_MV_per_cm": 0.52}, "O": {"coordination": 3.3, "bond_A": 2.118, "bader_charge_e": -1.34, "mean_born_charge_e": -2.57}}, "largest_shear_stress_that_the_held_shape_leaves_GPa": 0.9, "effective_polar_frequency_per_cm": 332, "ions'_part_of_the_permittivity_33": {"linear": 15.1, "between fields of ±1 MV/cm": 15.1}}}}, "changes": {"from": "HfO2, stress-free", "the polar phase's mean static permittivity": {"r²SCAN+rVV10": 3.0, "r²SCAN": 3.6, "PBEsol": 3.0, "LDA": 2.5, "HSE06": 3.6, "methods_agree_on_the_sign": "yes"}, "the polar phase's e33, in C/m²": {"r²SCAN+rVV10": 0.22, "r²SCAN": 0.07, "PBEsol": 0.25, "LDA": 0.32, "HSE06": 0.01, "methods_agree_on_the_sign": "too close to tell"}, "the polar phase's d33 with its plane clamped, in pm/V": {"r²SCAN+rVV10": 0.45, "r²SCAN": 0.02, "PBEsol": 0.54, "LDA": 0.75, "HSE06": -0.18, "methods_agree_on_the_sign": "no"}, "the tetragonal phase's mean static permittivity": {"r²SCAN+rVV10": -52.3, "r²SCAN": -93.1, "PBEsol": -56.1, "HSE06": -52.9, "methods_agree_on_the_sign": "yes"}, "the monoclinic phase's mean static permittivity": {"r²SCAN+rVV10": 1.4, "r²SCAN": 1.7, "PBEsol": 1.4, "LDA": 1.1, "HSE06": 1.8, "methods_agree_on_the_sign": "yes"}}, "r²SCAN+rVV10_structure_of_the_polar_phase": {"cell_A": [[10.494, 0.0, 0.0], [0.0, 10.063, 0.0], [0.0, 0.0, 10.176]], "fractional_positions": {"Ta": "0.9822 0.9893 0.9972; 0.4810 0.4888 0.4999; 0.5203 0.2592 0.2447; 0.2651 0.4852 0.7561", "Hf": "0.9835 0.9922 0.5018; 0.0146 0.7557 0.7497; 0.0210 0.7565 0.2505; 0.9850 0.4919 0.0012; 0.9827 0.4927 0.4996; 0.0131 0.2589 0.7508; 0.0144 0.2621 0.2521; 0.7617 0.9855 0.7518; 0.7680 0.9943 0.2492; 0.7268 0.7575 0.0073; 0.7382 0.7629 0.4957; 0.7687 0.4982 0.2479; 0.7370 0.2565 0.9931; 0.7362 0.2572 0.4998; 0.4846 0.9880 0.0001; 0.4853 0.9912 0.5036; 0.5180 0.7617 0.2617; 0.5022 0.5037 0.9970; 0.5120 0.2521 0.7452; 0.2642 0.9940 0.7481; 0.2664 0.9929 0.2487; 0.2368 0.7571 0.0050; 0.2338 0.7619 0.5022; 0.2695 0.4929 0.2465; 0.2352 0.2530 0.9978; 0.2315 0.2594 0.4987", "Sr": "0.7562 0.4968 0.7489; 0.5047 0.7507 0.7481", "O": "0.8627 0.8505 0.8787; 0.8848 0.8553 0.6269; 0.8693 0.8583 0.3724; 0.8955 0.8654 0.1247; 0.9451 0.5975 0.8352; 0.8291 0.6007 0.5519; 0.9420 0.5882 0.3162; 0.8276 0.5961 0.0795; 0.8818 0.3407 0.8837; 0.8892 0.3467 0.6159; 0.8630 0.3594 0.3725; 0.8881 0.3552 0.1267; 0.9355 0.0808 0.8265; 0.8190 0.0899 0.5693; 0.9320 0.0949 0.3220; 0.8178 0.0838 0.0631; 0.6262 0.9056 0.8863; 0.6371 0.8957 0.6191; 0.6187 0.9039 0.3754; 0.6335 0.8927 0.1325; 0.6451 0.6328 0.8875; 0.5747 0.6415 0.5456; 0.6918 0.6681 0.3197; 0.5706 0.6507 0.1078; 0.5997 0.3670 0.8838; 0.6151 0.3879 0.6057; 0.6056 0.3955 0.3654; 0.6444 0.3884 0.1248; 0.6880 0.1602 0.8119; 0.5714 0.1545 0.5684; 0.6841 0.1672 0.3137; 0.5681 0.1558 0.0821; 0.3503 0.8694 0.8847; 0.3685 0.8679 0.6145; 0.3676 0.8639 0.3734; 0.3866 0.8532 0.1276; 0.4191 0.5572 0.8238; 0.3237 0.5895 0.5782; 0.4315 0.5903 0.3343; 0.3247 0.5888 0.0721; 0.3516 0.3373 0.8636; 0.3795 0.3628 0.6230; 0.3692 0.3556 0.3739; 0.3983 0.3548 0.1260; 0.4352 0.0866 0.8217; 0.3233 0.1039 0.5769; 0.4379 0.1042 0.3173; 0.3183 0.0922 0.0744; 0.1051 0.8872 0.8819; 0.1299 0.8973 0.6278; 0.1181 0.8942 0.3763; 0.1363 0.8973 0.1239; 0.1933 0.6545 0.8162; 0.0745 0.6584 0.5722; 0.1902 0.6614 0.3202; 0.0768 0.6552 0.0773; 0.1224 0.4004 0.8720; 0.1370 0.3944 0.6282; 0.1174 0.3954 0.3741; 0.1403 0.3844 0.1240; 0.1751 0.1542 0.8255; 0.0704 0.1580 0.5710; 0.1836 0.1593 0.3202; 0.0613 0.1464 0.0677"}}, "notes_on_the_results": {"doubts": ["In every method the tetragonal cell has distorted with the cell's own period, and only 35 to 38% of the Hf and Zr that could have eight bonds keep them. That can halve its permittivity."]}, "run_times": ["one phase's search with PET-MAD, and its r²SCAN+rVV10 relaxations in our DFT code, 6 runs (96 atoms): 188 to 902 s each on 8 vCPUs (AMD EPYC, Intel Xeon).", "r²SCAN+rVV10 relaxations and responses to fields and strains, for 3 phases, in our DFT code (96 atoms): 6,413 s on 16 vCPUs (Intel Xeon).", "the phases relaxed again in r²SCAN, in our DFT code, with steps from PET-MAD (96 atoms): 479 s on 8 vCPUs (Intel Xeon).", "r²SCAN relaxations and responses to fields and strains, for 3 phases, in our DFT code (96 atoms): 3,095 s on 16 vCPUs (Intel Xeon).", "the phases relaxed again in PBEsol, in our DFT code, with steps from PET-MAD (96 atoms): 214 s on 8 vCPUs (Intel Xeon).", "PBEsol relaxations and responses to fields and strains, for 3 phases, in our DFT code (96 atoms): 1,403 s on 16 vCPUs (Intel Xeon).", "the phases relaxed again in LDA, in our DFT code, with steps from PET-MAD (96 atoms): 163 s on 8 vCPUs (AMD EPYC).", "LDA relaxations and responses to fields and strains, for 2 phases, in our DFT code (96 atoms): 830 s on 16 vCPUs (AMD EPYC).", "HSE06 relaxations and responses to fields and strains, for 3 phases, in our DFT code (96 atoms): 538 s on one H100."]}